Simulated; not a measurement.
{"formula": "ZnSiP2", "space_group": "I-42d", "property": "the elastic constants, and the bulk, shear and Young's moduli", "method": {"name": "small strains, starting from the crystal as relaxed in RPBE", "program": "our DFT code", "run_in": "RPBE", "as_run": ["Our DFT code strained the relaxed crystal, in RPBE."], "in_general": "The cell is strained slightly along each independent direction, its atoms are relaxed, and the elastic constants are read from the stresses, in the ground state's own method and magnetic order. The moduli are Hill's means for a dense polycrystal at 0 K. They say how a perfect crystal gives at first, and nothing of when it yields or breaks. Our DFT code, VASP or ABINIT gives the forces and stresses, and our own scripts fit the constants to them. Outside our DFT code they also relax the atoms, and they correct VASP's stress for its cutoff."}, "notes": ["Our DFT code strained the relaxed crystal, in RPBE."], "structure": {"cell": {"a": 5.468, "c": 10.611}, "sites": [["Zn", "4a", 0, 0, 0], ["Si", "4b", 0, 0, 0.5], ["P", "8d", 0.2691, 0.25, 0.125]], "relaxed_in": "RPBE", "starting_structure": "a calculated one from the Open Quantum Materials Database"}, "values": {"bulk_modulus_in_GPa": 78, "shear_modulus_in_GPa": 52, "Young's_modulus_in_GPa": 128}, "notes_on_the_results": {"notes": ["Elastic constants in GPa (atoms relaxed under strains of about 1%, x along a and y in the plane of a and b): C₁₁ = 128, C₁₂ = 50.2, C₁₃ = 55.5, C₃₃ = 126, C₄₄ = 67.5, C₆₆ = 64.8.", "A polycrystal, by Hill's mean: bulk modulus 78.2 GPa, shear modulus 52.3 GPa, Young's modulus 128 GPa, Poisson's ratio 0.23."]}, "run_times": {"this_calculation": ["Our DFT code, RPBE relaxation in a fixed cell for the elastic constants, 4 runs (8 atoms, 147 k-points, 5 steps): 13 to 20 s each on 4 vCPUs (AMD EPYC), summing to 66 s."]}}